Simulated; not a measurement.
{"formula": "Zr2ZnGa2", "space_group": "Fdd2", "property": "orbital make-up of the electronic states", "method": {"name": "r²SCAN, with Löwdin's projections of the states", "program": "our DFT code", "known_error": "In our tests on 61 crystals, our DFT code and VASP agreed within 0.05 eV on a centre and 1 point on a share nine times in ten, but another choice of orbitals often changes a share by 10 to 60% of itself, and typically moves a centre by 0.1 eV, or by 0.3 for an early metal's d and 0.7 for a metal's p."}, "notes": ["Our DFT code projects the states on free atoms' orbitals, made orthogonal by Löwdin's method, and our own script averages over energy, so counts and shares are approximate.", "A shell's centre is the mean energy of the middle 80% of its filled states, over all its element's atoms, and its marks are the means around their 10% and 90% points. Its count includes its share of the bonds, so a formally empty shell has one too.", "In our tests against measurement (in arXiv:1505.05245 and arXiv:2007.11150), r²SCAN put the d states of Zn and Cd 1.6 to 3.2 eV too high.", "Energies are from the Fermi level, and states are counted down to −17 eV. A shell may have gaps between its marks, so its centre is a mean and needn't be a level. Weight in a distant band can pull a mark far out, and the centre too.", "Densities of states are of both spins, and are converged to about 5%, except beside narrow peaks and in dips. Those at the Fermi level are averaged over about 0.1 eV, so beside a steep edge they take in its tail.", "The rest of the states lies in shells that aren't named, such as most elements' outer s, or in no orbital, as between the atoms. Most metals' empty p shells aren't projected on, so their neighbours' counts and shares take in part of that weight."], "structure": {"cell": {"a": 9.479, "b": 13.804, "c": 5.461}, "sites": [["Zr", "16b", 0.0781, 0.1986, 0], ["Zn", "8a", 0, 0, 0.1626], ["Ga", "16b", 0.0732, 0.1195, 0.505]], "relaxed_in": "r²SCAN", "starting_structure": "a calculated one, made by putting other elements into a structure from the Materials Project or the Crystallography Open Database and relaxing it with the learned potential PET-OMat"}, "values": {"filled_shells": {"Zr 4d": {"electrons_per_atom": 3.2, "centre_eV": -1.57, "lower_mark_eV": -5.2, "upper_mark_eV": -0.2}, "Zn 3d": {"electrons_per_atom": 9.9, "centre_eV": -7.37, "lower_mark_eV": -7.7, "upper_mark_eV": -7.1}, "Ga 4s": {"electrons_per_atom": 1.2, "centre_eV": -6.62, "lower_mark_eV": -9.2, "upper_mark_eV": -2.9}, "Ga 4p": {"electrons_per_atom": 2.6, "centre_eV": -2.75, "lower_mark_eV": -7.1, "upper_mark_eV": -0.8}}, "states_at_the_fermi_level_per_eV_per_atom": 0.61, "mean_states_per_eV_per_atom_in_ranges_from_the_fermi_level": {"−1.5 to 0 eV": 0.78, "−0.3 to 0 eV": 0.77, "0 to 0.3 eV": 0.58, "0 to 1.5 eV": 0.36}, "shares_at_the_fermi_level_percent": {"Zr 4d": 77, "Ga 4p": 15, "Ga 4s": 1, "Zn 3d": 1, "the rest": 6}, "states_at_the_fermi_level_per_eV_per_atom_of_its_element": {"Zr 4d": 1.18, "Zn 3d": 0.029, "Ga 4s": 0.02, "Ga 4p": 0.23}}, "ground_state": {"method": "r²SCAN", "program": "our DFT code", "energy_above_hull_meV_per_atom": 33, "magnetic_order": "none"}, "notes_on_the_results": {"notes": ["Within 1.5 eV of the Fermi level the density of states, per eV and atom and averaged over about 0.1 eV, is highest (1.15) at −1.25 eV. It stays above half of that from −1.93 to −0.88 eV, which reaches beyond those 1.5 eV. Within 1.5 eV of the Fermi level it is lowest (0.15) at +1.05 eV.", "The remaining notes are on the crystal's structure and ground state.", "Another structure of this formula, one from Alexandria in space group C2/m, lies 11 meV per atom below the crystal."]}, "run_times": {"this_property": ["Our DFT code, r²SCAN single point with density of states (10 atoms, 8×8×8 k-mesh, 15×15×15 k-mesh for the density of states): 73 s on 16 vCPUs (AMD EPYC)."]}}